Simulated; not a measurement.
{"formula": "In2Sn2S5", "space_group": "C2/m", "property": "Bader charges", "method": {"name": "r²SCAN+rVV10, with Bader's analysis of the density", "program": "our DFT code", "known_error": "In our tests on over 100 crystals, our DFT code's and VASP's mean charges of an element differed by 0.01 e in the median, and by about 0.3 e at most, in perchlorates, where our DFT code's match a calculation with all the electrons."}, "notes": ["Sites are numbered by element in the order of the structure's list, and are given only where an element's atoms differ by 0.05 e or more.", "A Bader charge is not an oxidation state: in a salt it's usually smaller, and in an alloy it also counts how the atoms share the space.", "Our own script averages the atoms' charges, and gives any maximum of the density on a bond between two like atoms of a non-metal or metalloid to those atoms.", "The values leave out spin–orbit coupling."], "caution": "The crystal's structure or ground state is in some doubt; see the notes after the results.", "structure": {"cell": {"a": 13.94, "b": 3.985, "c": 10.263, "beta": 118.98}, "sites": [["In", "4i", 0.2236, 0, 0.6184], ["Sn", "4i", 0.4136, 0, 0.0979], ["S", "2a", 0, 0, 0], ["S", "4i", 0.2239, 0, 0.8496], ["S", "4i", 0.3749, 0, 0.5474]], "relaxed_in": "r²SCAN+rVV10", "starting_structure": "a calculated one from the Alexandria database"}, "values": {"mean_charges_e": {"In": 1.32, "Sn": 1.1, "S": -0.97}, "charges_of_unlike_sites_e": {"S1": -1.08, "S2": -0.95, "S3": -0.93}, "mean_basin_volumes_Å3": {"In": 20.1, "Sn": 24.6, "S": 31.8}}, "ground_state": {"method": "r²SCAN+rVV10", "program": "our DFT code", "energy_above_hull_meV_per_atom": 149, "magnetic_order": "none"}, "notes_on_the_results": {"notes": ["The remaining notes are on the crystal's structure and ground state.", "In r²SCAN+rVV10, a gap as narrow as this crystal's is often half the real one, or less."]}, "run_times": {"this_property": ["Our DFT code, r²SCAN+rVV10 single point with Bader charges (9 atoms, 144 k-points): 23 s on 4 vCPUs (AMD EPYC)."]}}